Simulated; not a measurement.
{"formula": "GaAlAs2", "space_group": "I-42d", "property": "surface energy and band edges", "of": {"face": "(1 1 0)", "termination": "GaAlAs2, with GaAlAs2 at 2.01 Å beneath it as cut"}, "method": {"name": "r²SCAN on a slab, with HSE06 for the band edges that are marked so", "program": "dft", "known_error": "In our tests on ten faces, ionisation energies were on average 0.4 eV off in HSE06 and 0.8 in r²SCAN, and up to 1.1 and 1.7 too low (MgO), and seven faces' affinities 0.3 and 0.4 eV off on average, and up to 0.9 and 1.2; the surface energy is untested."}, "notes": ["The band edges are the crystal's own, and leave out the face's states in the gap.", "The cut breaks 4.4 Al–As (2.46 Å) and 4.4 Ga–As (2.46 Å) bonds per nm², for the two new faces together.", "The slab is bare and stoichiometric. A learned potential (PET-OMat) chose its cut and starting positions, from which r²SCAN relaxed it, with its middle held. A reconstruction may have been missed.", "The remaining notes are on the crystal's structure and ground state.", "The gap in r²SCAN is typically 20 to 30% too narrow, by our tests."], "values": {"surface_energy_J_per_m2": 0.78, "ionisation_energy_eV": 5.37, "electron_affinity_eV": 3.58, "ionisation_energy_hse06_eV": 5.55, "electron_affinity_hse06_eV": 3.48, "gap_at_face_eV": 1.28, "empty_surface_states_below_conduction_bottom_eV": 0.52, "tensile_surface_stress_averaged_over_directions_N_per_m": 0.6, "outer_atoms_move_out_from_slab_middle_A": {"As": 0.22, "Ga": -0.45, "Al": -0.46}}, "structure": {"cell": {"a": 5.672, "c": 11.349}, "sites": [["Ga", "4a", 0, 0, 0], ["Al", "4b", 0, 0, 0.5], ["As", "8d", 0.2501, 0.25, 0.125]], "relaxed_in": "r²SCAN", "starting_structure": "a calculated one from the Alexandria database", "slab": {"atoms": 40, "thickness_A": 20.1, "surface_cell": {"a": 6.95, "b": 6.95, "gamma": 109.5}}}, "ground_state": {"method": "r²SCAN", "program": "dft", "energy_above_hull_meV_per_atom": 4, "magnetic_order": "none"}, "run_times": {"this_property": ["The learned potential PET-OMat, first guess at the structure, which DFT may not use (8 atoms): 11 s on 4 vCPUs (AMD EPYC).", "The learned potential PET-OMat, screening and relaxations of candidate slabs, 3 runs (at most 128 atoms): from 22 s (1 face) to 4.3 min (13 faces) on 16 vCPUs (Intel Xeon), summing to 5.5 min.", "r²SCAN relaxation in a fixed cell, 6 runs (cell with vacuum): from 26 s (24 atoms, 9 k-points, 4 steps) to 89 s (64 atoms, 6 k-points, 8 steps) on 16 vCPUs (AMD EPYC), summing to 5.2 min.", "r²SCAN single point, 7 runs: from 9 s (8 atoms, 54 k-points) to 53 s (48 atoms, 3 k-points, cell with vacuum) on 4 vCPUs (AMD EPYC), summing to 3.6 min.", "r²SCAN single point, 5 runs (cell with vacuum): from 19 s (40 atoms, 9 k-points) to 90 s (72 atoms, 8 k-points) on 16 vCPUs (AMD EPYC), summing to 4.1 min.", "r²SCAN single point with band energies, 3 runs (cell with vacuum): from 74 s (40 atoms, 9 k-points, bands at 20 k-points) to 2.8 min (64 atoms, 8 k-points, bands at 18 k-points) on 16 vCPUs (AMD EPYC), summing to 6.4 min.", "r²SCAN single point with band energies (8 atoms, 75 k-points, bands at 1 k-point): 7 s on 4 vCPUs (AMD EPYC).", "HSE06 single point with band energies (8 atoms, 75 k-points, bands at 3 k-points): 22 s on 16 vCPUs (AMD EPYC).", "HSE06 single point, 3 runs (cell with vacuum): from 3.0 min (24 atoms, 4 k-points) to 48 min (48 atoms, 3 k-points) on 16 vCPUs (AMD EPYC), summing to 92 min.", "Together these used 30 vCPU-hours.", "These runs were for 3 cuts of its faces together."]}}